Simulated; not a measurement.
{"formula": "Ag5CuF8", "space_group": "Cm", "property": "Bader charges", "method": {"name": "r²SCAN+U (U = 3 eV on Cu), with Bader's analysis of the density", "program": "our DFT code", "known_error": "In our tests on over 100 crystals, our DFT code's and VASP's mean charges of an element differed by 0.01 e in the median, and by about 0.3 e at most, in perchlorates, where our DFT code's match a calculation with all the electrons."}, "notes": ["Sites are numbered by element in the order of the structure's list, and are given only where an element's atoms differ by 0.05 e or more.", "A Bader charge is not an oxidation state: in a salt it's usually smaller, and in an alloy it also counts how the atoms share the space.", "Our own script averages the atoms' charges, and gives any maximum of the density on a bond between two like atoms of a non-metal or metalloid to those atoms.", "The remaining notes are on the crystal's structure and ground state.", "r²SCAN+U can choose the wrong magnetic order, or give one to a crystal that really has none.", "Where Cu is beyond divalent, the gap and the moments can be false: r²SCAN with a U gave both to LaCuO₃, whose films are paramagnetic metals (Wang et al., arXiv:2504.07369, 2025).", "With a U, an order of the d orbitals can distort a crystal far more than it really does."], "caution": "The crystal's structure or ground state is in some doubt; see the notes after the results.", "values": {"mean_charges_e": {"Ag": 0.86, "Cu": 1.41, "F": -0.71}, "charges_of_unlike_sites_e": {"Ag1": 0.78, "Ag2": 0.77, "Ag3": 1.19, "Ag4": 0.78}, "mean_basin_volumes_Å3": {"Ag": 16.9, "Cu": 9.7, "F": 12.2}}, "structure": {"cell": {"a": 10.453, "b": 6.944, "c": 6.854, "beta": 129.51}, "sites": [["Ag", "2a", 0, 0, 0], ["Ag", "2a", 0.0139, 0, 0.5425], ["Ag", "2a", 0.3884, 0, 0.1572], ["Ag", "4b", 0.2614, 0.2569, 0.5432], ["Cu", "2a", 0.6335, 0, 0.9097], ["F", "2a", 0.3142, 0, 0.3817], ["F", "2a", 0.3694, 0, 0.8288], ["F", "2a", 0.6634, 0, 0.6604], ["F", "2a", 0.6954, 0, 0.2421], ["F", "4b", 0.1021, 0.2269, 0.8687], ["F", "4b", 0.4426, 0.3, 0.2093]], "relaxed_in": "r²SCAN+U (U = 3 eV on Cu)", "starting_structure": "a calculated one from the Alexandria database"}, "ground_state": {"method": "r²SCAN+U", "program": "our DFT code", "energy_above_hull_meV_per_atom": 36, "magnetic_order": "antiferromagnetic"}, "notes_on_the_results": {"notes": ["The remaining notes are on the crystal's structure and ground state.", "The crystal's relaxation began in space group F-43m with 14 atoms in the primitive cell, and didn't keep that symmetry.", "Another structure of this formula, one from Alexandria in space group I-4, lies 21 meV per atom below the crystal.", "The crystal has moments on Ag, which has no U, and in our tests on such compounds the gap in r²SCAN+U was typically a third of HSE06's."]}, "run_times": {"this_property": ["Our DFT code, r²SCAN+U single point with Bader charges (28 atoms, 96 k-points, spin-polarised): 94 s on 16 vCPUs (AMD EPYC)."]}}